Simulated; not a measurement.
{"formula": "Au4In3Sb", "space_group": "Pmm2", "property": "optical response and colour of a metal", "method": {"name": "r²SCAN", "program": "dft", "known_error": "In our tests on 21 metals, its reflectance near 633 nm missed the measured one by 4 percentage points in the median, but by 19 to 28 in copper, TiN and AuAl₂, and in an earlier test by 38 in VN."}, "notes": ["The spectrum is that of independent particles, without local fields or spin–orbit coupling. The free electrons' damping isn't calculated, but taken as 0.1 eV. The transitions between bands are smeared by 0.1 eV, and their lifetimes, which would smooth peaks and dips, are left out.", "A reflectance is a flat surface's at normal incidence, and the colour is that of its mirror reflection in daylight. They and ε are means over polarisations. The film is free-standing and has that mean ε, and the sunlight is AM1.5G. The sphere is far smaller than the wavelength, and a value for a range is a mean over photon energy.", "r²SCAN puts the filled d bands of Au too high, so any transitions from them begin too low, in a true metal by some tenths of an eV.", "The lowest plasmon is taken as the first energy at which ε₁ rises through zero with an ε₂ under 2, or under 5 if that zero is sharp. The strongest peak of energy loss can lie far higher. Over 8 eV ε₁ often grazes zero, so the plasmon can be many eV wide, and another zero could have counted. Its energy hasn't been tested against measurement."], "values": {"unscreened_plasma_energy_of_free_electrons_eV": 6.45, "least_unscreened_plasma_energy_over_polarisations_eV": 5.27, "polarisation_of_plasmon_and_onset": "along a", "lowest_plasmon_eV": 10.67, "interband_onset_eV": null, "reflectance_percent": {"450 nm": 77, "550 nm": 80, "633 nm": 80, "650 nm": 80}, "permittivity_at_633_nm": {"ε1": -26, "ε2": 21}, "interband_ε2": {"0.5 eV": 143, "0.75 eV": 99, "1 eV": 63, "1.25 eV": 45, "1.5 eV": 33, "2 eV": 20, "3 eV": 8.0, "5 eV": 3.9}, "plasmonic_quality_−ε1/ε2_at_633_nm": 1.2, "colour_CIELAB": {"L*": 91, "a*": 0, "b*": 1, "C*": 1}, "sunlight_absorbed_by_an_opaque_piece_percent": 19, "daylight_through_a_10_nm_film_percent": 18, "width_of_hyperbolic_range_eV": 0.0, "absorption_of_a_small_sphere_in_water_um2_per_um3": {"400 to 700 nm": 9.5, "700 to 1350 nm": 2.0}, "mean_interband_ε2_from_800_to_2500_nm": 72}, "structure": {"cell": {"a": 3.937, "b": 4.075, "c": 10.745}, "sites": [["Au", "1a", 0, 0, 0], ["Au", "1b", 0, 0.5, 0.1967], ["Au", "1c", 0.5, 0, 0.5089], ["Au", "1d", 0.5, 0.5, 0.6971], ["In", "1a", 0, 0, 0.7376], ["In", "1b", 0, 0.5, 0.457], ["In", "1c", 0.5, 0, 0.248], ["Sb", "1d", 0.5, 0.5, 0.9562]], "relaxed_in": "r²SCAN", "starting_structure": "a calculated one, made by putting other elements into a structure from the Materials Project or the Crystallography Open Database and relaxing it with the learned potential PET-OMat"}, "ground_state": {"method": "r²SCAN", "program": "dft", "energy_above_hull_meV_per_atom": 34, "magnetic_order": "none"}, "notes_on_the_results": {"notes": ["The free electrons' plasma energy is 6.45 eV (7.1 along a, 6.8 along b and 5.3 along c). The plasmon is given for light polarised along a, where the crystal conducts best. With the transitions between bands, the lowest plasmon lies at 10.67 eV, where that polarisation's ε₁ rises through zero and ε₂, with the free electrons' part, is 1.5.", "For light polarised along a, the ε₂ of the transitions between bands is already over 1 at 0.3 eV, the lowest energy that is looked at, so no onset is given. A clear window, in which it stays under 1 just above the plasmon, is looked for only where the plasmon lies under 5 eV.", "At 633 nm, depending on the polarisation, it reflects 83% along a, 82% along b and 75% along c, a contrast of 8 points.", "The absorption of a small sphere of it in water has no strong, clear peak between 0.5 and 5 eV, but rises to 134 μm² per μm³ by 5 eV. The sphere's plasmon needs ε₁ near −3.5 and a small ε₂."]}, "run_times": {"this_property": ["r²SCAN single point with independent-particle optics (8 atoms, 336 k-points, 168-point k-mesh for the optics, 118 bands, k·p interpolation between the k-points): 2.1 min on 4 vCPUs (AMD EPYC)."]}}